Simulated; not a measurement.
{"formula": "SrTeO3", "space_group": "Pnma", "property": "orbital make-up of the electronic states", "method": {"name": "r²SCAN, with Löwdin's projections of the states", "program": "our DFT code", "known_error": "In our tests on 61 crystals, our DFT code and VASP agreed within 0.05 eV on a centre and 1 point on a share nine times in ten, but another choice of orbitals often changes a share by 10 to 60% of itself, and typically moves a centre by 0.1 eV, or by 0.3 for an early metal's d and 0.7 for a metal's p."}, "notes": ["Our DFT code projects the states on free atoms' orbitals, made orthogonal by Löwdin's method, and our own script averages over energy, so counts and shares are approximate.", "A shell's centre is the mean energy of the middle 80% of its filled states, over all its element's atoms, and its marks are the means around their 10% and 90% points. Its count includes its share of the bonds, so a formally empty shell has one too.", "What a shell has below the lowest energy that is counted, as in the 2s bands of N, O and F, is left out, so its count can be short.", "Energies are from the valence-band top, and states are counted down to −12 eV, or −17 for Te 5s. A shell may have gaps between its marks, so its centre is a mean and needn't be a level. Weight in a distant band can pull a mark far out, and the centre too.", "The shares of the highest filled and the lowest empty state are means over any states that are degenerate with them. Those within 0.3 eV can differ, since a flatter band nearby can outweigh that state.", "The rest of the states lies in shells that aren't named, such as most elements' outer s, or in no orbital, as between the atoms. Most metals' empty p shells aren't projected on, so their neighbours' counts and shares take in part of that weight.", "The empty d shell of Sr is projected on for the shares, and not for the counts.", "The d shell of Sr is wide enough to take in part of the neighbours' states, so its weight in the filled states can be too high.", "These states are calculated without spin–orbit coupling, which would split Te 5p.", "The remaining notes are on the crystal's structure and ground state.", "The gap in r²SCAN is typically 20 to 30% too narrow, by our tests."], "caution": "The crystal's structure or ground state is in some doubt; see the notes after the results.", "structure": {"cell": {"a": 6.694, "b": 8.667, "c": 5.964}, "sites": [["Sr", "4a", 0, 0, 0], ["Te", "4c", 0.006, 0.25, 0.4866], ["O", "4c", 0.0823, 0.25, 0.7888], ["O", "8d", 0.1636, 0.089, 0.3694]], "relaxed_in": "r²SCAN", "starting_structure": "a calculated one from the Open Quantum Materials Database"}, "values": {"filled_shells": {"Te 5s": {"electrons_per_atom": 1.3, "centre_eV": -8.02, "lower_mark_eV": -9.5, "upper_mark_eV": -0.7}, "Te 5p": {"electrons_per_atom": 2.0, "centre_eV": -4.11, "lower_mark_eV": -5.0, "upper_mark_eV": -1.4}, "O 2p": {"electrons_per_atom": 5.1, "centre_eV": -2.39, "lower_mark_eV": -4.9, "upper_mark_eV": -0.9}}, "shares_within_0.3_eV_of_the_valence_band_top_percent": {"O 2p": 67, "Te 5s": 13, "Te 5p": 13, "Sr 4d": 2, "the rest": 4}, "shares_within_0.3_eV_of_the_conduction_band_bottom_percent": {"Te 5p": 44, "O 2p": 20, "Sr 4d": 15, "the rest": 20}, "shares_of_the_highest_filled_state_percent": {"O 2p": 70, "Te 5s": 14, "Te 5p": 12, "the rest": 4}, "shares_of_the_lowest_empty_state_percent": {"Te 5p": 47, "O 2p": 18, "Sr 4d": 11, "the rest": 23}}, "ground_state": {"method": "r²SCAN", "program": "our DFT code", "energy_above_hull_meV_per_atom": 24, "magnetic_order": "none"}, "notes_on_the_results": {"notes": ["The remaining notes are on the crystal's structure and ground state.", "The crystal lies 24 meV per atom above another structure of this formula, one from the Materials Project in space group P2_1/c."]}, "run_times": {"this_property": ["Our DFT code, r²SCAN single point with density of states, 2 runs (20 atoms, 60 k-points, 630-point k-mesh for the density of states): 24 to 26 s each on 16 vCPUs (AMD EPYC).", "Of these, the runs added for the analysis of the shells (methods run: r²SCAN) used 6.4 vCPU-minutes.", "Of these, the runs added for the analysis of the band edges (methods run: r²SCAN) used 6.9 vCPU-minutes.", "A calculation may also rest on runs that weren't added for it."]}}